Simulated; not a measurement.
{"material": "amorphous Al₀.₆Y₀.₄O₁.₅ on 3C-SiC", "family": "amorphous insulators on silicon, germanium and other cubic channels", "design": {"channel": "3C-SiC", "host": "Al", "guest": "Y", "share": 0.4, "nitrogen": 0}, "what": "one cell of amorphous Al₀.₆Y₀.₄O₁.₅", "formula": "Al26Y18O66", "method": "Quenched from the melt with the learned potential PET-MAD, which also gave the vibrations, and relaxed with its cell in r²SCAN (our DFT code). The gap with vibrations is from one snapshot, so its difference from the gap at rest is noisy. A gap is at Γ. It passes over one filled level for every 20 anions, and up to as many empty ones that are spread over fewer than ten atoms. The optical permittivity is from r²SCAN in VASP.", "check_against_measurements": {"summary": "This method failed its check, against internal photoemission from one group on 12 channels and photoemission from seven groups on silicon. Between channels, a change in the insulator's conduction edge over the channel's valence edge was 0.68 eV off (root mean square), where 0.5 was allowed and predicting no change gives 0.70. A change of insulator was 0.69 eV off for electrons, against 0.64, and 0.87 for holes, against 0.92. Without silica, both were about twice as far off as predicting no change. Against internal photoemission, the conduction edges of insulators other than silica lay 0.5 eV too low on silicon, on average, and 0.5 eV too high on germanium. Barriers for holes were 0.7 eV too high on average, and Al₂O₃'s and HfO₂'s on silicon 0.9 to 2.3 eV too high. Nine of the alloy channels weren't compared, SiGe among them. The channel's gap, which the barrier for electrons subtracts, is unchecked, as are the density, the permittivity and the bonds.", "properties": {}}, "caveats": ["By our own rule, a cell is partly crystallised if its cations' strongest Bragg peak is over half a perfect crystal's. Glassy ones have 0.15 to 0.4 of it, and some lie between.", "The hybrid's gaps of these glasses can miss those of real films by about 2 eV either way. Silica's is 9.9 eV against a measured 8.9 (Afanas'ev and Stesmans, 2000)."], "quench_ps": 13.8, "partly_crystallised": false, "density_g_cm3": 3.8, "optical_permittivity_zz": 3.083, "gap_ev": {"r2scan": 4.523, "hse06": 5.554, "dielectric_dependent_pbe0": 6.981, "dielectric_dependent_pbe0_with_vibrations": 6.759}, "cations": {"Al": {"anions_around": 4.385, "median_bond_angstrom": 1.782}, "Y": {"anions_around": 6.222, "median_bond_angstrom": 2.301}}, "largest_force_left_ev_angstrom": 0.032, "structure_from_learned_potential": {"lattice_angstrom": [[11.342, 0.0, 0.0], [0.0, 11.342, 0.0], [0.0, 0.0, 11.342]], "sites_fractional": [["Y", 0.4786, 0.4217, 0.1452], ["O", 0.6214, 0.2048, 0.5213], ["O", 0.5015, 0.6137, 0.1855], ["Al", 0.3319, 0.7512, 0.6426], ["Al", 0.2147, 0.2795, 0.2611], ["Y", 0.8429, 0.5164, 0.6778], ["O", 0.7698, 0.0869, 0.3674], ["Al", 0.2683, 0.8574, 0.8866], ["Al", 0.0461, 0.2774, 0.0675], ["O", 0.7948, 0.4659, 0.8693], ["Al", 0.8571, 0.6787, 0.1018], ["O", 0.9534, 0.6346, 0.9908], ["Y", 0.1338, 0.5854, 0.0026], ["Al", 0.4884, 0.3756, 0.8528], ["Al", 0.3031, 0.2719, 0.6836], ["Al", 0.5363, 0.121, 0.77], ["O", 0.6131, 0.9173, 0.2396], ["Y", 0.9731, 0.9808, 0.5121], ["Al", 0.6266, 0.5506, 0.5386], ["O", 0.2212, 0.0023, 0.9235], ["O", 0.2111, 0.4175, 0.6289], ["O", 0.9022, 0.1156, 0.6364], ["O", 0.0773, 0.388, 0.9514], ["Al", 0.161, 0.1866, 0.4693], ["O", 0.8323, 0.3556, 0.2787], ["O", 0.9979, 0.175, 0.4248], ["Al", 0.0786, 0.6797, 0.5413], ["O", 0.3823, 0.8138, 0.5138], ["O", 0.5811, 0.3817, 0.3022], ["O", 0.9933, 0.0063, 0.9393], ["O", 0.4658, 0.0377, 0.4101], ["O", 0.6742, 0.4162, 0.0916], ["O", 0.1779, 0.2478, 0.7744], ["Y", 0.6463, 0.005, 0.4854], ["Y", 0.3551, 0.0086, 0.5832], ["Y", 0.3494, 0.1447, 0.9774], ["O", 0.2189, 0.5196, 0.8397], ["O", 0.0006, 0.898, 0.7074], ["O", 0.59, 0.639, 0.4206], ["O", 0.4147, 0.634, 0.709], ["Al", 0.7773, 0.3048, 0.1373], ["O", 0.7121, 0.6493, 0.0538], ["O", 0.3441, 0.506, 0.4248], ["O", 0.1541, 0.9262, 0.1428], ["Y", 0.5532, 0.7793, 0.0734], ["Al", 0.1307, 0.3949, 0.7993], ["O", 0.5431, 0.423, 0.5652], ["O", 0.7178, 0.0992, 0.8181], ["Y", 0.7, 0.5302, 0.2938], ["O", 0.3616, 0.307, 0.2449], ["Al", 0.6962, 0.515, 0.9735], ["O", 0.7222, 0.1619, 0.0967], ["O", 0.8985, 0.3375, 0.0505], ["Al", 0.9234, 0.3784, 0.8959], ["O", 0.815, 0.7795, 0.8], ["O", 0.3655, 0.8268, 0.0084], ["Y", 0.0593, 0.0861, 0.7703], ["O", 0.7637, 0.4881, 0.487], ["O", 0.6966, 0.9342, 0.0012], ["O", 0.1525, 0.7586, 0.9137], ["O", 0.1512, 0.0625, 0.5706], ["O", 0.6582, 0.6083, 0.6788], ["O", 0.4341, 0.3207, 0.9832], ["Al", 0.6269, 0.3136, 0.6307], ["O", 0.966, 0.9668, 0.3117], ["O", 0.99, 0.4358, 0.7551], ["O", 0.1201, 0.625, 0.195], ["O", 0.8719, 0.617, 0.2435], ["O", 0.1847, 0.1336, 0.3143], ["Al", 0.4694, 0.9743, 0.2696], ["Al", 0.5491, 0.6317, 0.7863], ["Al", 0.2963, 0.5284, 0.7084], ["Y", 0.0098, 0.4868, 0.2851], ["O", 0.8984, 0.8267, 0.1221], ["O", 0.9445, 0.672, 0.6191], ["Al", 0.1025, 0.0408, 0.0424], ["Y", 0.7936, 0.9895, 0.1906], ["O", 0.3836, 0.1457, 0.7421], ["Al", 0.2072, 0.4641, 0.4807], ["O", 0.5794, 0.2755, 0.7729], ["Al", 0.8225, 0.191, 0.7424], ["O", 0.5542, 0.0018, 0.6667], ["O", 0.5581, 0.5122, 0.891], ["O", 0.3144, 0.8698, 0.7383], ["Al", 0.3073, 0.9055, 0.1296], ["Y", 0.6674, 0.8939, 0.8027], ["O", 0.0825, 0.5524, 0.4509], ["Al", 0.0322, 0.1034, 0.2873], ["O", 0.3116, 0.2171, 0.5335], ["O", 0.5249, 0.0769, 0.9195], ["Y", 0.4148, 0.6778, 0.3623], ["O", 0.7794, 0.3174, 0.655], ["O", 0.1636, 0.3369, 0.4035], ["O", 0.2128, 0.653, 0.6211], ["O", 0.1727, 0.1833, 0.0473], ["Y", 0.9711, 0.8218, 0.9097], ["O", 0.0684, 0.8043, 0.4519], ["O", 0.9275, 0.228, 0.8457], ["O", 0.5604, 0.7562, 0.8731], ["Al", 0.671, 0.0853, 0.9725], ["Y", 0.0501, 0.7982, 0.2572], ["Al", 0.8819, 0.8054, 0.6645], ["O", 0.3858, 0.3954, 0.7427], ["O", 0.394, 0.0372, 0.1435], ["O", 0.9877, 0.1329, 0.1438], ["Y", 0.8142, 0.2543, 0.4476], ["O", 0.1094, 0.3596, 0.1833], ["O", 0.7904, 0.8894, 0.5713], ["O", 0.3814, 0.8403, 0.2505], ["Y", 0.457, 0.3106, 0.4208]]}, "structure_after_r2scan": {"lattice_angstrom": [[11.638, 0.216, -0.154], [0.216, 11.247, -0.194], [-0.154, -0.194, 11.22]], "sites_fractional": [["Y", 0.4862, 0.4072, 0.1532], ["O", 0.6127, 0.2082, 0.5281], ["O", 0.5006, 0.5984, 0.1921], ["Al", 0.3116, 0.7472, 0.6451], ["Al", 0.2285, 0.2583, 0.2428], ["Y", 0.8331, 0.54, 0.6932], ["O", 0.7701, 0.0899, 0.3702], ["Al", 0.2573, 0.8442, 0.8915], ["Al", 0.0598, 0.2833, 0.069], ["O", 0.7894, 0.4641, 0.8767], ["Al", 0.8466, 0.6804, 0.0969], ["O", 0.9386, 0.6459, 0.9781], ["Y", 0.1175, 0.5991, 0.9915], ["Al", 0.482, 0.378, 0.8543], ["Al", 0.3048, 0.2589, 0.695], ["Al", 0.5464, 0.1226, 0.7744], ["O", 0.6175, 0.9027, 0.2144], ["Y", 0.9679, 0.9873, 0.4997], ["Al", 0.6178, 0.5601, 0.5473], ["O", 0.2566, 0.9863, 0.9662], ["O", 0.2012, 0.4133, 0.6263], ["O", 0.8949, 0.135, 0.6174], ["O", 0.0774, 0.3842, 0.9488], ["Al", 0.1727, 0.1806, 0.4659], ["O", 0.8304, 0.3584, 0.2856], ["O", 0.0055, 0.1919, 0.4172], ["Al", 0.0696, 0.673, 0.5321], ["O", 0.3637, 0.8054, 0.5183], ["O", 0.5779, 0.3827, 0.3195], ["O", 0.034, 0.0156, 0.9279], ["O", 0.4794, 0.0062, 0.4153], ["O", 0.6762, 0.4151, 0.0964], ["O", 0.1748, 0.2446, 0.7706], ["Y", 0.6526, 0.0155, 0.495], ["Y", 0.3647, 0.9974, 0.5884], ["Y", 0.376, 0.1362, 0.9875], ["O", 0.2072, 0.5193, 0.838], ["O", 0.9868, 0.9119, 0.6995], ["O", 0.5786, 0.6464, 0.428], ["O", 0.3957, 0.6335, 0.7202], ["Al", 0.79, 0.3108, 0.1376], ["O", 0.703, 0.6535, 0.0481], ["O", 0.3385, 0.5089, 0.4322], ["O", 0.161, 0.926, 0.1523], ["Y", 0.5308, 0.7534, 0.0852], ["Al", 0.1227, 0.3952, 0.7917], ["O", 0.5376, 0.4358, 0.5743], ["O", 0.7206, 0.1097, 0.7967], ["Y", 0.6953, 0.5305, 0.3052], ["O", 0.3736, 0.2886, 0.2387], ["Al", 0.6879, 0.5125, 0.9771], ["O", 0.7434, 0.1671, 0.0921], ["O", 0.9105, 0.3529, 0.0614], ["Al", 0.9228, 0.3823, 0.8994], ["O", 0.8146, 0.7765, 0.7811], ["O", 0.3478, 0.785, 0.0105], ["Y", 0.0531, 0.0926, 0.7548], ["O", 0.7549, 0.5031, 0.4993], ["O", 0.7639, 0.9495, 0.9717], ["O", 0.1292, 0.771, 0.9095], ["O", 0.147, 0.0626, 0.5665], ["O", 0.6407, 0.625, 0.69], ["O", 0.4402, 0.3175, 0.9832], ["Al", 0.6213, 0.3226, 0.6348], ["O", 0.9665, 0.9808, 0.2999], ["O", 0.98, 0.4396, 0.7578], ["O", 0.1014, 0.6266, 0.1855], ["O", 0.8531, 0.6094, 0.2335], ["O", 0.1885, 0.1211, 0.3116], ["Al", 0.4806, 0.9561, 0.2672], ["Al", 0.5311, 0.6368, 0.7939], ["Al", 0.2849, 0.5242, 0.7088], ["Y", 0.9984, 0.4883, 0.2701], ["O", 0.8947, 0.8255, 0.1297], ["O", 0.9428, 0.6712, 0.6111], ["Al", 0.1267, 0.0465, 0.0491], ["Y", 0.7891, 0.9873, 0.1916], ["O", 0.3905, 0.1416, 0.768], ["Al", 0.205, 0.4582, 0.4762], ["O", 0.5749, 0.2801, 0.7741], ["Al", 0.8194, 0.2045, 0.7335], ["O", 0.5533, 0.995, 0.6714], ["O", 0.55, 0.5149, 0.8944], ["O", 0.2968, 0.8694, 0.7436], ["Al", 0.3089, 0.9022, 0.1178], ["Y", 0.6614, 0.8839, 0.8095], ["O", 0.0785, 0.541, 0.4402], ["Al", 0.0374, 0.1123, 0.2813], ["O", 0.3234, 0.1957, 0.5471], ["O", 0.5575, 0.0704, 0.9245], ["Y", 0.408, 0.6747, 0.3663], ["O", 0.7696, 0.3329, 0.6573], ["O", 0.2071, 0.3204, 0.4017], ["O", 0.2002, 0.6486, 0.6184], ["O", 0.2011, 0.1894, 0.0695], ["Y", 0.9491, 0.8456, 0.914], ["O", 0.0585, 0.8004, 0.4464], ["O", 0.9207, 0.2301, 0.8451], ["O", 0.5496, 0.7641, 0.8827], ["Al", 0.7071, 0.0945, 0.9561], ["Y", 0.0535, 0.8068, 0.2508], ["Al", 0.8823, 0.8117, 0.6508], ["O", 0.3767, 0.3917, 0.7442], ["O", 0.4075, 0.0225, 0.1443], ["O", 0.0097, 0.1419, 0.1319], ["Y", 0.8177, 0.2592, 0.454], ["O", 0.117, 0.359, 0.1945], ["O", 0.7988, 0.8922, 0.5477], ["O", 0.3923, 0.8278, 0.2398], ["Y", 0.4424, 0.3222, 0.4281]]}, "run_times": ["r²SCAN and HSE06 on the channel's crystal in our DFT code (8 atoms): 9 s on 16 vCPUs (AMD EPYC).", "melt, quench and vibrations of the glass with PET-MAD, 6 runs (110 atoms): 780 to 2,327 s each on 4 vCPUs (AMD EPYC, Intel Xeon).", "r²SCAN relaxation of the glass in our DFT code, 6 runs (110 atoms): 88 to 298 s each on 16 vCPUs (AMD EPYC, Intel Xeon).", "levels of the glass in our DFT code, once with HSE06 and twice with dielectric-dependent PBE0, 6 runs (110 atoms): 151 to 569 s each on 16 vCPUs (AMD EPYC).", "melt and quench of the insulator on the channel with PET-MAD, 10 runs (240 atoms): 718 to 1,574 s each on 16 vCPUs (AMD EPYC, Intel Xeon).", "r²SCAN relaxation of the stack in our DFT code, 10 runs (240 atoms): 72 to 208 s each on 16 vCPUs (AMD EPYC, Intel Xeon)."]}